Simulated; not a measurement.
{"material": "amorphous Ga₄₁In₃₁Ge₁₅Sn₁₃ oxide", "nominal_atomic_percent": {"Ga": 15.53, "Ge": 5.68, "In": 11.74, "O": 62.12, "Sn": 4.92}, "how_its_cells_were_made": "The learned potential PET-MAD-S 1.6 cooled 6 melts of about 102 atoms (starting temperature 3200 to 3700 K) at 70 to 82 K/ps, with its pressure corrected to DFT's, to 45% of their starting temperature, and then to 300 K in a few ps. VASP, in r²SCAN+rVV10 without spin, then relaxed each glass's atoms and volume at 0 K. Springs kept the hot anions from pairing. So fast a quench leaves more disorder than a real glass has, and the composition may really crystallise or unmix.", "cell": "Number 2 of 6. One cell's values scatter about the glass's.", "atoms_in_the_cell": {"Ga": 16, "Ge": 6, "In": 12, "O": 64, "Sn": 5}, "structure": {"method": "A learned potential's quench, last relaxed in r²SCAN+rVV10 by our DFT code.", "cubic_cell_side_angstrom": 10.832, "positions_angstrom": {"Ga": [[0.88, 0.13, 8.39], [10.59, 6.68, 1.05], [2.19, 4.36, 5.63], [7.47, 6.74, 6.58], [4.85, 5.36, 10.05], [7.6, 4.26, 9.32], [10.24, 3.69, 0.14], [9.01, 7.05, 9.09], [2.12, 9.51, 1.31], [2.58, 6.32, 0.57], [7.81, 2.45, 6.85], [7.93, 10.0, 7.96], [5.24, 6.39, 4.67], [5.54, 9.95, 6.38], [6.31, 0.45, 1.14], [10.47, 1.93, 5.42]], "Ge": [[0.86, 1.21, 0.37], [5.94, 8.3, 9.52], [2.78, 8.8, 6.55], [4.06, 10.45, 3.74], [8.74, 1.22, 9.78], [4.23, 6.37, 7.28]], "In": [[10.39, 5.06, 6.57], [2.29, 1.31, 5.35], [1.16, 7.8, 9.1], [5.36, 2.79, 4.04], [5.2, 8.1, 1.76], [3.98, 0.07, 9.25], [3.75, 2.46, 0.89], [7.67, 10.58, 4.19], [8.36, 7.2, 3.7], [2.03, 6.99, 3.92], [10.25, 8.27, 6.39], [8.61, 9.07, 0.69]], "O": [[4.76, 0.61, 7.28], [1.97, 0.27, 10.0], [8.14, 5.62, 8.23], [6.68, 1.27, 2.86], [6.11, 9.49, 8.26], [9.64, 5.36, 0.23], [1.11, 2.97, 4.86], [8.35, 8.17, 7.58], [1.65, 5.82, 9.87], [3.48, 4.25, 10.73], [9.65, 7.86, 2.18], [6.73, 9.55, 1.64], [1.48, 8.77, 2.94], [8.96, 3.09, 9.7], [10.34, 2.26, 1.35], [0.78, 1.22, 6.92], [1.38, 8.27, 5.61], [2.18, 8.16, 0.11], [0.5, 0.48, 4.4], [8.23, 3.89, 2.28], [9.04, 6.37, 5.56], [4.12, 7.3, 3.45], [3.83, 9.83, 2.11], [3.43, 2.31, 8.74], [3.07, 10.17, 5.19], [5.6, 10.03, 4.41], [2.15, 1.48, 1.55], [8.97, 10.63, 2.41], [10.55, 6.71, 7.9], [0.48, 10.4, 1.24], [10.14, 7.85, 10.41], [0.92, 5.58, 4.94], [6.76, 7.56, 4.94], [2.72, 7.29, 7.71], [6.46, 4.72, 10.68], [8.26, 10.26, 9.82], [8.36, 1.06, 8.01], [9.41, 3.22, 6.44], [2.56, 9.91, 7.9], [4.09, 4.78, 8.22], [4.42, 6.42, 0.75], [7.45, 7.7, 10.19], [5.0, 1.04, 0.02], [3.67, 3.07, 5.74], [10.47, 0.87, 9.83], [1.38, 4.27, 7.34], [10.8, 9.38, 8.1], [6.94, 6.76, 2.14], [3.53, 5.84, 5.61], [5.99, 4.85, 3.94], [1.01, 3.02, 10.33], [4.81, 9.13, 10.53], [3.83, 1.35, 3.7], [7.8, 1.43, 0.49], [9.39, 9.04, 4.58], [7.37, 10.34, 6.21], [5.82, 5.9, 6.55], [1.32, 6.14, 1.92], [8.87, 1.61, 4.41], [6.62, 3.15, 8.21], [5.18, 6.84, 8.89], [5.13, 3.4, 2.04], [6.3, 2.36, 5.83], [4.5, 8.34, 6.38]], "Sn": [[4.84, 2.67, 7.35], [8.64, 1.96, 2.39], [6.53, 4.82, 1.95], [10.7, 9.9, 3.22], [2.25, 4.0, 9.09]]}}, "density": {"method": "The volume that VASP's r²SCAN+rVV10 gave after the learned potential's quench.", "known_error": "It was 4% from the measured density (root mean square) in 45 oxide glasses and dense films.", "g_per_cm3": 5.94}, "thermal_conductivity": {"method": "Calculated by the harmonic theory of Allen and Feldman, in r²SCAN+rVV10 without spin, by our plane-wave PAW DFT code. That relaxed the cell's atoms again at its volume, to 0.003 eV/Å, and found its force constants by perturbation theory, at 500 eV and Γ. They were interpolated to 4×4×4 wavevectors, with the long-ranged forces of the Born charges. A mode's diffusivity sums its couplings to the others by the heat flux, and we gave that sum's delta function a Gaussian's standard deviation of 1.1 meV, which is four spacings of the lower half of the modes. The modes have Bose–Einstein statistics, and the structure is frozen at every temperature. Anharmonicity, the long free paths of sound waves, any electrons' heat and a film's interfaces are left out.", "known_error": "It usually reads low, and it failed its check on films. For about 55 bulk oxide glasses at room temperature, it gave a median 0.8 of the measured value, and 0.65 to 1.1 for eight in ten. About a quarter of those were measured as diffusivities, which we multiplied by our own heat capacities. For 19 oxide and nitride films the median was 0.8 too, but that range was 0.5 to 1.6, and it predicted the changes between one laboratory's films no better than assuming none. In–Zn and In–Ga–Zn oxides read 0.45 to 0.75, and no oxide of Hf or Zr could be checked. Other temperatures are nearly unchecked, and the cold values can be much lower still, as Si₃N₄'s was at 100 K.", "at_300_k_w_per_m_k": 0.832, "along_x_y_and_z_at_300_k_w_per_m_k": [0.861, 0.801, 0.834], "by_temperature_w_per_m_k": {"100 K": 0.445, "150 K": 0.599, "200 K": 0.705, "250 K": 0.78, "300 K": 0.832, "400 K": 0.896, "500 K": 0.931, "600 K": 0.952}}, "dielectric_response": {"method": "Perturbation theory in r²SCAN+rVV10 by our DFT code, on a shifted 2×2×2 mesh, with the ions' part from the harmonic modes at Γ. One soft mode can dominate that part in a cell.", "known_error": "These weren't themselves checked against measurements. In 356 oxide cells both constants were a median 2% above those of a method in VASP, whose static constant erred by about 25% against measured oxides. That one was 1.6 to 1.8 times too high for five of nine films with much La or Zr, and only 0.4 to 0.6 of the four highest measured constants, those of Nb₂O₅, SrTa₂O₆, LaLuO₃ and a bismuth borate.", "electronic_dielectric_constant": 3.95, "static_dielectric_constant": 14.5, "mean_born_charges_e": {"Ga": 3.02, "Ge": 3.67, "In": 3.34, "O": -2.04, "Sn": 4.0}}, "run_times": ["r²SCAN+rVV10 relaxation, perturbation theory with a field and Allen–Feldman sums in our DFT code (103 atoms): 704 s on 16 vCPUs (AMD EPYC)."]}